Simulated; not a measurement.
{"formula": "C16H12N2O3", "space_group": "P-1", "property": "band gap", "method": {"name": "HSE06, without phonons or spin–orbit coupling, but for the values that name the coupling", "program": "dft", "known_error": ""}, "notes": ["Coordinates of k are in the reciprocal axes of the conventional cell."], "structure": {"cell": {"a": 6.825, "b": 8.977, "c": 10.87, "alpha": 84.37, "beta": 85.86, "gamma": 68.15}, "sites": [["C", "2i", 0.0053, -0.0016, 0.2311], ["C", "2i", 0.0174, 0.3836, 0.3831], ["C", "2i", 0.0545, 0.1263, 0.1701], ["C", "2i", 0.0768, 0.4726, 0.2848], ["C", "2i", 0.0729, 0.7722, 0.9194], ["C", "2i", 0.0795, 0.7975, 0.4246], ["C", "2i", 0.1527, 0.8948, 0.324], ["C", "2i", 0.1716, 0.2514, 0.446], ["C", "2i", 0.1728, 0.027, 0.8035], ["C", "2i", 0.2029, 0.5729, 0.5767], ["C", "2i", 0.2501, 0.7993, 0.9538], ["C", "2i", 0.2876, 0.4323, 0.25], ["C", "2i", 0.2977, 0.9287, 0.8966], ["C", "2i", 0.3854, 0.2126, 0.4098], ["C", "2i", 0.4411, 0.3033, 0.3141], ["C", "2i", 0.4483, 0.2892, 0.9213], ["H", "2i", 0.0454, 0.4265, 0.7613], ["H", "2i", 0.0402, 0.6702, 0.9647], ["H", "2i", 0.1929, 0.1452, 0.197], ["H", "2i", 0.2162, 0.1229, 0.7563], ["H", "2i", 0.3345, 0.5019, 0.1748], ["H", "2i", 0.337, 0.2954, 1.0001], ["H", "2i", 0.3912, 0.6421, 0.4435], ["H", "2i", 0.3806, 0.3878, 0.8517], ["H", "2i", 0.4354, 0.9495, 0.9216], ["H", "2i", 0.3938, 0.7251, 0.712], ["H", "2i", 0.5043, 0.1133, 0.4592], ["H", "2i", 0.4904, 0.1759, 0.8783], ["O", "2i", 0.336, 0.8861, 0.3243], ["O", "2i", 0.3492, 0.4581, 0.6236], ["O", "2i", 0.3667, 0.6923, 0.0407], ["N", "2i", 0.1191, 0.1606, 0.5427], ["N", "2i", 0.2383, 0.6719, 0.48]], "relaxed_in": "r²SCAN+rVV10", "starting_structure": "a measured one from the Crystallography Open Database"}, "values": {"band_gap_eV": 3.16, "gap_type": "indirect", "valence_top_at": "zone-boundary point k = (0, 0.5, 0.5)", "conduction_bottom_at": "Γ", "least_direct_gap_eV": 3.22, "least_direct_gap_at": "Γ", "band_gap_with_spin_orbit_eV": 3.16}, "ground_state": {"method": "r²SCAN+rVV10", "program": "dft", "energy_above_hull_meV_per_atom": 219, "band_gap_eV": 2.43, "magnetic_order": "none"}, "notes_on_the_results": {"notes": ["Spin–orbit coupling doesn't change the gap in r²SCAN on this structure, and so is taken not to change HSE06's.", "The remaining notes are on the crystal's structure and ground state.", "Its volume ends 7% smaller than in the measured structure from which it began. The calculation leaves out thermal and zero-point expansion."]}, "run_times": {"this_property": ["HSE06 single point with band energies (66 atoms, 18 k-points, bands at 6 k-points): 54 s on 32 vCPUs (Intel Xeon).", "r²SCAN single point, 2 runs (66 atoms): 19 s (18 k-points) and 33 s (72 k-points) on 16 vCPUs (Intel Xeon).", "r²SCAN single point with band energies, 2 runs (66 atoms, 18 k-points): 22 s (bands at 29 k-points) and 33 s (bands at 95 k-points) on 16 vCPUs.", "r²SCAN+SOC single point with band energies (66 atoms, 18 k-points, with a search for the band edges over many further k-points): 27 s on 16 vCPUs (Intel Xeon).", "Together these used 65 vCPU-minutes.", "Of these, the runs added for a study of the band edges with spin–orbit coupling (methods run: r²SCAN, r²SCAN+SOC) used 36 vCPU-minutes.", "A calculation may also rest on runs that weren't added for it."]}}